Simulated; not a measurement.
{"formula": "NaAgNpSe3", "space_group": "Cmcm", "property": "effective masses", "method": {"name": "r²SCAN+rVV10 without spin–orbit coupling or phonons, as the bare bands' conductivity masses, averaged over each edge's carriers at 300 K", "program": "The DFT code and BoltzTraP2 26.3.1"}, "notes": ["A carrier's mass is the harmonic mean over directions.", "The distance to the next band is the least at one k-point, among the states within 0.1 eV of the edge.", "The masses are averaged over magnetic domains.", "The moments are held in their order, which a real crystal may have lost at 300 K. Another order, even of nearly the same energy, can halve or double a heavy mass.", "In reality an actinide's 5f bands are much changed by spin–orbit coupling and by correlation, which are left out, so the figures for any edge that is made of them are only a rough guide.", "The remaining notes are on the crystal's structure and ground state.", "A partly filled 5f shell has several states in r²SCAN, and a calculation can end in one that is up to 0.1 eV per atom above the lowest, with another gap and another ranking of the magnetic orders.", "The ground state's moments on neptunium are the spins alone, without the orbital moments that spin–orbit coupling brings. The real moments on neptunium, and their order, may be quite different, or they may vanish.", "r²SCAN puts the filled 5f levels of neptunium too high and the empty ones too low, so the real gap may be much wider than r²SCAN's.", "r²SCAN+rVV10 can choose the wrong magnetic order, or give one to a crystal that really has none."], "caution": "Some of these results are doubtful; see the notes after them.", "values": {"electron_mass_mₑ": 3.1, "electron_masses_by_direction_mₑ": {"along a": 2.4, "along c": 2.4, "along b": 7.0}, "electron_density_of_states_mass_mₑ": 2.9, "effective_density_of_conduction_states_at_300_K_per_cm3": 1.3e+20, "distance_to_the_next_conduction_band_of_its_spin_eV": 0.02, "hole_mass_mₑ": 3.3, "hole_masses_by_direction_mₑ": {"along a": 2.1, "along c": 2.6, "along b": 16}, "hole_density_of_states_mass_mₑ": 4.0, "effective_density_of_valence_states_at_300_K_per_cm3": 2e+20, "distance_to_the_next_valence_band_of_its_spin_eV": 0.03}, "structure": {"cell": {"a": 4.151, "b": 13.431, "c": 10.751}, "sites": [["Na", "4c", 0, 0.2484, 0.25], ["Ag", "4c", 0, 0.5347, 0.25], ["Np", "4a", 0, 0, 0], ["Se", "4c", 0, 0.9146, 0.25], ["Se", "8f", 0, 0.3603, 0.5507]], "relaxed_in": "r²SCAN+rVV10", "starting_structure": "a calculated one from the Open Quantum Materials Database"}, "ground_state": {"method": "r²SCAN+rVV10", "program": "dft", "energy_above_hull_meV_per_atom": 18, "magnetic_order": "antiferromagnetic"}, "notes_on_the_results": {"notes": ["The gap of these bands, 0.91 eV, is well under HSE06's, 1.72, so their edges may be other states than the real ones, or have other shapes.", "The magnetic cell is twice as large as the crystal's primitive cell. That folds the bands, so the next band can be the same one, brought from another wavevector."], "on_the_method": {"known_error": "We have no test on magnets or on bands as narrow as its electrons' and holes', whose masses depend strongly on the functional, and whose real carriers often hop as small polarons."}}, "run_times": {"this_property": ["r²SCAN+rVV10 single point with band energies, 8 runs (24 atoms, 72 k-points, spin-polarised): from 92 s (bands at 32 k-points) to 10 min (bands at 160 k-points) on 16 vCPUs, summing to 48 min.", "BoltzTraP2, band interpolation and Boltzmann transport (24 atoms, 28 bands, 548 irreducible k-points): 18 s on 4 vCPUs (AMD EPYC).", "Together these used 13 vCPU-hours."]}}